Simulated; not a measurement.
{"formula": "Pt5AgGe", "space_group": "P4/mmm", "property": "orbital make-up of the electronic states", "method": {"name": "r²SCAN, with Löwdin's projections of the states", "program": "our DFT code", "known_error": "In our tests on 61 crystals, our DFT code and VASP agreed within 0.05 eV on a centre and 1 point on a share nine times in ten, but another choice of orbitals often changes a share by 10 to 60% of itself, and typically moves a centre by 0.1 eV, or by 0.3 for an early metal's d and 0.7 for a metal's p."}, "notes": ["Our DFT code projects the states on free atoms' orbitals, made orthogonal by Löwdin's method, and our own script averages over energy, so counts and shares are approximate.", "A shell's centre is the mean energy of the middle 80% of its filled states, over all its element's atoms, and its marks are the means around their 10% and 90% points. Its count includes its share of the bonds, so a formally empty shell has one too.", "Energies are from the Fermi level, and states are counted down to −12 eV, or −17 for Ge 4s and Ge 4p. A shell may have gaps between its marks, so its centre is a mean and needn't be a level. Weight in a distant band can pull a mark far out, and the centre too.", "Densities of states are of both spins, and are converged to about 5%, except beside narrow peaks and in dips. Those at the Fermi level are averaged over about 0.1 eV, so beside a steep edge they take in its tail.", "The rest of the states lies in shells that aren't named, such as most elements' outer s, or in no orbital, as between the atoms. Most metals' empty p shells aren't projected on, so their neighbours' counts and shares take in part of that weight.", "These states are calculated without spin–orbit coupling, which would split Pt 5d."], "structure": {"cell": {"a": 3.931, "c": 7.296}, "sites": [["Pt", "1a", 0, 0, 0], ["Pt", "4i", 0, 0.5, 0.2841], ["Ag", "1c", 0.5, 0.5, 0], ["Ge", "1b", 0, 0, 0.5]], "relaxed_in": "r²SCAN", "starting_structure": "a calculated one from the Alexandria database"}, "values": {"filled_shells": {"Pt 5d": {"electrons_per_atom": 9.0, "centre_eV": -2.94, "lower_mark_eV": -5.5, "upper_mark_eV": -0.8}, "Ag 4d": {"electrons_per_atom": 9.8, "centre_eV": -4.33, "lower_mark_eV": -5.8, "upper_mark_eV": -1.8}, "Ge 4s": {"electrons_per_atom": 1.4, "centre_eV": -9.93, "lower_mark_eV": -11.3, "upper_mark_eV": -3.5}, "Ge 4p": {"electrons_per_atom": 2.7, "centre_eV": -4.89, "lower_mark_eV": -7.1, "upper_mark_eV": -1.4}}, "states_at_the_fermi_level_per_eV_per_atom": 0.67, "mean_states_per_eV_per_atom_in_ranges_from_the_fermi_level": {"−1.5 to 0 eV": 1.27, "−0.3 to 0 eV": 0.85, "0 to 0.3 eV": 0.54, "0 to 1.5 eV": 0.31}, "shares_at_the_fermi_level_percent": {"Pt 5d": 73, "Ge 4p": 7, "Ag 4d": 5, "Ge 4s": 1, "the rest": 14}, "states_at_the_fermi_level_per_eV_per_atom_of_its_element": {"Pt 5d": 0.69, "Ag 4d": 0.21, "Ge 4s": 0.069, "Ge 4p": 0.31}}, "ground_state": {"method": "r²SCAN", "program": "our DFT code", "energy_above_hull_meV_per_atom": 46, "magnetic_order": "none"}, "notes_on_the_results": {"notes": ["Within 1.5 eV of the Fermi level the density of states, per eV and atom and averaged over about 0.1 eV, is highest (1.86) at −1.20 eV. Within 1.5 eV of the Fermi level it is lowest (0.16) at +1.05 eV."]}, "run_times": {"this_property": ["Our DFT code, r²SCAN single point with density of states (7 atoms, 405 k-points, 2,601-point k-mesh for the density of states): 61 s on 4 vCPUs (Intel Xeon)."]}}